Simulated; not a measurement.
{"formula": "AuNb2Te4", "space_group": "C2/m", "property": "electric field gradients and quadrupole couplings", "method": {"name": "r²SCAN+rVV10", "program": "our DFT code", "known_error": "These runs use's own PAW data, which differ from the ground state's."}, "notes": ["The gradients are for atoms at rest. Vzz is the tensor's principal value of largest size. A coupling is the size of eQVzz/h, for the isotope's tabulated quadrupole moment Q (Stone, IAEA, INDC(NDS)-0833, 2021). A site's number counts its element's sites in the structure's order.", "Spin–orbit coupling is left out, which can move the gradients at and beside Au and Te. In our tests it moved some heavy elements' by next to nothing, and Bi's in Bi₂Se₃ by over half."], "caution": "Some of these results are doubtful; see the notes after them.", "values": {"sites": {"Au": {"Vzz_1e21_V_per_m2": -11.5, "asymmetry": 0.55, "Vzz_axis": "towards a neighbouring Te", "isotope": "197Au", "quadrupole_coupling_size_MHz": 153, "highest_NQR_line_MHz": 80.0}, "Nb": {"Vzz_1e21_V_per_m2": -4.53, "asymmetry": 0.23, "isotope": "93Nb", "quadrupole_coupling_size_MHz": 35.0, "highest_NQR_line_MHz": 5.81}, "Te1": {"Vzz_1e21_V_per_m2": 17.4, "asymmetry": 0.39}, "Te2": {"Vzz_1e21_V_per_m2": -20.4, "asymmetry": 0.26}}}, "structure": {"cell": {"a": 15.379, "b": 3.701, "c": 6.757, "beta": 115.57}, "sites": [["Au", "2a", 0, 0, 0], ["Nb", "4i", 0.2548, 0, 0.1809], ["Te", "4i", 0.1021, 0, 0.7561], ["Te", "4i", 0.3495, 0, 0.6738]], "relaxed_in": "r²SCAN+rVV10", "starting_structure": "a calculated one from the Alexandria database"}, "ground_state": {"method": "r²SCAN+rVV10", "program": "our DFT code", "energy_above_hull_meV_per_atom": 96, "magnetic_order": "none"}, "repeats": [{"of": "a calculation of field gradients", "report": ["Electric field gradients at Au, by VASP in r²SCAN+rVV10, for the crystal at rest. Vzz is the tensor's principal value of largest size, in 10²¹ V/m², and η its asymmetry. C_Q is the size of eQVzz/h, for ¹⁹⁷Au, which has spin 3/2 and Q = +547 mb. Every atom is held where it was in our DFT code's calculation of the field gradients.", "Au: Vzz = −16.0 towards a neighbouring Te and η = 0.53, so ¹⁹⁷Au has C_Q = 212 MHz and its NQR line at 111 MHz.", "Vzz at other sites: Nb −4.32, Te1 +16.5, Te2 −19.5.", "Spin–orbit coupling is left out, which can move the gradients at and beside Au and Te.", "The number of sites follows from the structure, which the repeat holds, so it isn't checked.", "In our repeats of about 150 crystals, VASP's gradients of over 10²¹ V/m² at Os to Hg differed in size from those of our DFT code by a median 19%, and were the larger four times in five."]}], "notes_on_the_results": {"notes": ["By Löwdin's projections in our DFT code, Au's d orbitals hold 9.72 electrons, and dxy + dx²−y² − (dxz + dyz)/2 − dz² is +0.07, with z along the axis of Vzz. These counts move charge from anions to cations, so they compare only between sites with like neighbours, and to about 0.03 electron. A positive imbalance makes Vzz more positive, but uneven p orbitals, which aren't counted, often outweigh it.", "The gradient at Au is less sure than the known error says. Those of linear gold(I) were 11 to 38% too small, and those of square-planar gold(III) up to 1.9 mm/s off, most of all where the measured one is near zero.", "At Nb, Te1 and Te2, a coarser mesh of k-points may change the gradient by up to a quarter, or by 0.04 × 10²¹ V/m² where it is small."]}, "run_times": {"this_property": ["Our DFT code, r²SCAN+rVV10 single point with electric field gradients (7 atoms, 2,160 k-points): 2.4 min on 16 vCPUs (Intel Xeon).", "Our DFT code, r²SCAN+rVV10 single point with electric field gradients on a coarser k-mesh as a check (7 atoms, 1,080 k-points): 63 s on 4 vCPUs (Intel Xeon).", "Our DFT code, r²SCAN+rVV10 single point (7 atoms, 512 k-points): 15 s on 16 vCPUs (AMD EPYC).", "Together these used 47 vCPU-minutes."]}}